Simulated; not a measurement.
{"formula": "LiEuBO3", "space_group": "C2/m", "property": "band gap", "method": {"name": "HSE06, without phonons or spin–orbit coupling", "program": "our DFT code", "known_error": "In our tests on three rock-salt chalcogenides of divalent europium, HSE06's gap was 1 to 1.5 eV narrower than the measured one, and we have no test on its other compounds."}, "notes": ["With divalent europium this gap depends on the code: VASP's is usually about 0.3 eV narrower than our DFT code's.", "HSE06 with spin–orbit coupling isn't set up here for magnets.", "The remaining notes are on the crystal's structure and ground state.", "r²SCAN can make the volume of a compound of divalent Eu 5% too small.", "r²SCAN can choose the wrong magnetic order in a metal."], "caution": "The crystal's structure or ground state is in some doubt; see the notes after the results.", "values": {"band_gap_eV": 1.97, "gap_type": "direct", "valence_top_at": "Γ", "conduction_bottom_at": "Γ", "least_direct_gap_eV": 1.97, "band_gap_with_spin_orbit_eV": null}, "structure": {"cell": {"a": 8.89, "b": 5.21, "c": 5.719, "beta": 99.64}, "sites": [["Li", "2a", 0, 0, 0], ["Li", "2c", 0, 0, 0.5], ["Eu", "4i", 0.3344, 0, 0.2613], ["B", "4i", 0.332, 0, 0.7492], ["O", "4i", 0.1956, 0, 0.8356], ["O", "8j", 0.0997, 0.2722, 0.2995]], "relaxed_in": "r²SCAN", "starting_structure": "a calculated one, made by putting other elements into a structure from the Materials Project or the Crystallography Open Database and relaxing it with the learned potential PET-OMat"}, "ground_state": {"method": "r²SCAN", "program": "our DFT code", "energy_above_hull_meV_per_atom": 39, "band_gap_eV": 0.0, "magnetic_order": "ferromagnetic", "kind_of_order_is_decided_in_this_method": false}, "notes_on_the_results": {"notes": ["Both edges belong to the majority spin.", "The structure was relaxed as a metal's, since r²SCAN leaves it no gap.", "The remaining notes are on the crystal's structure and ground state.", "The crystal lies 39 meV per atom above another structure of this formula, one built by analogy with a form of LiSrBO₃, in space group P2_1/c.", "Going by its formulas, the lowest mixture of competing phases holds more trivalent Eu than the crystal does. r²SCAN binds that ion too weakly, and so puts the crystal too low against that mixture.", "The magnetic order is undecided, since the lowest states are too close to rank with confidence.", "The gap depends on the order: in r²SCAN and on the same k-points, another state, with opposed spins and no net moment, has a gap of 0.25 eV.", "r²SCAN puts europium's filled 4f states too high, which often closes a gap, and then makes its magnetic order unreliable. In that functional the crystal's electrons nearly fill whole bands, so the real one may well be a semiconductor."]}, "run_times": {"this_property": ["Our DFT code, HSE06 single point with band energies (12 atoms, 135 k-points, bands at 5 k-points, spin-polarised): 50 s on 16 vCPUs (Intel Xeon)."]}}